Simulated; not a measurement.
{"formula": "La12Co6Au", "space_group": "Im-3", "property": "relaxed structure and formation energy", "method": {"name": "r²SCAN", "program": "dft", "known_error": "On magnetic metals in our tests, it missed measured formation enthalpies by 0.08 eV per atom and volumes by 2% on average. Its competing phases and elements may have used any of our builds. Put on one zero, their energies agreed within 0.13 meV per atom in nine of ten, but about one magnetic run in fifty ended in another state."}, "notes": ["A learned potential took the relaxation's first steps, and DFT finished it. No distortion of lower symmetry was looked for, except any that an order of spins or orbitals brings, so the crystal may be unstable against one.", "The values with spin–orbit coupling rest on a further run, with no atom moved and the spins started along c. All the others leave it out.", "The hull is built from a list of measured and predicted phases of these elements, in the same method. Most of those were relaxed by a learned potential and then loosely by DFT, which in a few left the potential's cell as it was.", "In our tests the cohesive energies of 22 transition metals missed by 0.4 eV per atom on average, and a compound carries its elements' errors in proportion.", "The states at the Fermi level are averaged over about 0.1 eV.", "The formation energy is relative to double hcp La, ferromagnetic fcc Co (lower in r²SCAN than its usual form) and fcc Au.", "Our list of phases has no other structure of this formula, so none was compared.", "r²SCAN puts the magnetic metals Cr, Fe and Co too low in energy beside many of their compounds, so one that has been made can seem unstable, most of all where that element is among its competing phases. In our tests, the formation energies of CoSb, Co₂P, Zr₂Co, HfCo₂, FeGe, FeSi and Cr₃Si lay about 0.1 to 0.2 eV per atom above measured ones, but those of Pt's alloys with Cr or Fe (CrPt₃, FePt, FePt₃ and Fe₃Pt) lay about as far below.", "r²SCAN can give a metal moments that are too large, or that the real one lacks, and can choose the wrong order."], "caution": "Some of these results are doubtful; see the notes after them.", "structure": {"cell": {"a": 10.1}, "sites": [["La", "24g", 0, 0.1913, 0.3077], ["Co", "12e", 0.1128, 0, 0.5], ["Au", "2a", 0, 0, 0]], "relaxed_in": "r²SCAN", "before_relaxation": {"source": "a calculated one from the Alexandria database", "space_group": "Im-3", "cell": {"a": 10.076}, "sites": [["La", "24g", 0, 0.1889, 0.3101], ["Co", "12e", 0.1221, 0, 0.5], ["Au", "2a", 0, 0, 0]]}}, "values": {"formation_energy_eV_per_atom": -0.071, "energy_above_hull_meV_per_atom": 80, "cohesive_energy_eV_per_atom": 4.23, "band_gap_eV": 0.0, "states_at_fermi_level_per_eV_per_atom": 0.89, "unenhanced_sommerfeld_coefficient_mJ_per_K2_per_mol_of_atoms": 2.11, "density_g_per_cm3": 7.15, "volume_Å3_per_atom": 27.11, "magnetic_order": "ferrimagnetic", "kind_of_order_is_decided_in_this_method": false, "net_moment_μB_per_formula_unit": 0.76, "formation_energy_with_spin_orbit_eV_per_atom": -0.075, "band_gap_with_spin_orbit_eV": 0.0, "states_at_fermi_level_with_spin_orbit_per_eV_per_atom": 0.88, "dimensions_of_bonding": 3, "is_polar": false, "nearest_neighbours_Å": {"Co–Co": 2.28, "La–Co": 2.77, "La–Au": 3.66}, "neighbours": {"La": "3 Co (1 at 2.77 and 2 at 2.97 Å), 1 Au at 3.66 Å and 10 La at 3.67 to 3.89 Å [1 more Co at 3.69 Å]", "Co": "1 Co at 2.28 Å and 6 La (2 at 2.77 and 4 at 2.97 Å)", "Au": "12 La at 3.66 Å [icosahedron]"}, "lowest_mixture_of_other_formulas": [{"formula": "LaCo", "space_group": "P6_3/mmc", "share_of_atoms": 0.491, "formation_energy_eV_per_atom": -0.07, "structure_is_from": "our own calculations"}, {"formula": "La4Co", "space_group": "I4_1/amd", "share_of_atoms": 0.351, "formation_energy_eV_per_atom": -0.05, "structure_is_from": "Alexandria"}, {"formula": "La2Au", "space_group": "Pnma", "share_of_atoms": 0.158, "formation_energy_eV_per_atom": -0.632, "structure_is_from": "the Materials Project"}], "energy_above_that_mixture_meV_per_atom": 80}, "notes_on_the_results": {"notes": ["The magnetic order is undecided, since the lowest states are too close to rank with confidence.", "A non-collinear magnetic order, of which none was calculated, is likely to be lower."]}, "run_times": {"relaxation_and_ground_state": ["The learned potential PET-OMat, first guess at the structure, which DFT may not use (19 atoms): 11 s on 4 vCPUs (AMD EPYC).", "r²SCAN single point, 3 runs (19 atoms): from 19 s (4×4×4 k-mesh, light settings) to 43 s (4×4×4 k-mesh, spin-polarised, light settings) on 4 vCPUs (AMD EPYC), summing to 90 s.", "r²SCAN single point, 8 runs (spin-polarised): from 21 s (19 atoms, 4×4×4 k-mesh, light settings) to 2.5 min (38 atoms, 108 k-points) on 16 vCPUs, summing to 7.1 min.", "r²SCAN relaxation (19 atoms, 5×5×5 k-mesh, spin-polarised, 5 steps): 34 s on 16 vCPUs (AMD EPYC).", "r²SCAN single point, 4 runs (spin-polarised, light settings): from 88 s to 4.6 min (both of those: 19 atoms, 4×4×4 k-mesh) on 16 vCPUs (AMD EPYC), summing to 10 min.", "r²SCAN single point with band energies (19 atoms, 6×6×6 k-mesh, bands at 95 k-points, spin-polarised): 1.8 min on 16 vCPUs (AMD EPYC).", "r²SCAN single point with density of states (19 atoms, 32 k-points, 256-point k-mesh for the density of states, spin-polarised): 50 s on 16 vCPUs (Intel Xeon).", "r²SCAN+SOC single point with density of states (19 atoms, 32 k-points, 256-point k-mesh for the density of states): 3.3 min on 16 vCPUs (AMD EPYC).", "Together these used 6.5 vCPU-hours."]}}